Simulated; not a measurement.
{"formula": "Bi2ZnB2O7", "space_group": "Pba2", "property": "the electronic and static permittivities, Born charges and optical vibrations at Γ", "method": {"name": "the dielectric response, starting from the crystal as relaxed in PBE+D3", "program": "our DFT code", "run_in": "PBE+D3", "as_run": ["Our DFT code calculated the response to a field and the vibrations at Γ by perturbation theory in PBE+D3, for the relaxed crystal."], "by_quantity": ["birefringence: PBE+D3, of the electrons alone, at long wavelengths; in size", "refractive index: PBE+D3, of the electrons alone, at long wavelengths"], "in_general": "Perturbation theory gives the electronic permittivity and, except in most magnets, the Born charges. Where it can't take the ground state's functional, another stands in. Harmonic vibrations give the ions' part. Against measurements, r²SCAN's electronic permittivity was typically 5% off (HSE06's 2%), at worst 31% high or 66% low, and the top frequency 3%. Across 120 crystals, r²SCAN's static permittivity was typically 4% off below 20, and 21% above. Our DFT code gives the electrons' response and force constants. A repeat uses VASP. Our own scripts take slopes where runs give only forces or Berry phases, impose symmetry and sum rules, find the modes, and apply Gonze and Lee's formulas."}, "notes": ["Our DFT code calculated the response to a field and the vibrations at Γ by perturbation theory in PBE+D3, for the relaxed crystal."], "values": {"electronic_permittivity": 4.64, "static_permittivity": 20.6, "refractive_index": 2.155, "birefringence": 0.076, "lowest_optical_vibration_at_Γ_in_cm⁻¹": 45, "highest_vibration_at_Γ_without_the_longitudinal_shift_in_cm⁻¹": 1341, "highest_vibration_at_Γ_with_the_longitudinal_shift_in_cm⁻¹": 1387}, "structure": {"cell": {"a": 10.861, "b": 11, "c": 4.923}, "sites": [["Bi", "4c", 0.0138, 0.186, 0], ["Bi", "4c", 0.1788, 0.5294, -0.0031], ["Zn", "4c", 0.2413, 0.2577, 0.5104], ["B", "4c", 0.0138, 0.6276, 0.4533], ["B", "4c", 0.1159, 0.9782, 0.5003], ["O", "2a", 0, 0, 0.6246], ["O", "2b", 0, 0.5, 0.3609], ["O", "4c", 0.0195, 0.6401, 0.7493], ["O", "4c", 0.0881, 0.299, 0.3288], ["O", "4c", 0.1286, 0.6741, 0.3107], ["O", "4c", 0.1348, 0.0176, 0.2423], ["O", "4c", 0.1968, 0.9137, 0.6541], ["O", "4c", 0.1999, 0.1725, 0.8425]], "relaxed_in": "PBE+D3", "starting_structure": "a measured one from the Crystallography Open Database"}, "notes_on_the_results": {"notes": ["Electronic permittivity ε∞, with the ions held: 4.81 along a, 4.48 along b and 4.64 along c, with a mean of 4.64. Well below the gap and above the vibrations, the mean gives a refractive index of 2.155, and the birefringence is 0.076.", "Born charges in e, as means over directions, with their range over an element's sites: Bi +4.12 to +4.37, Zn +2.25, B +2.32 to +2.60, O −2.37 to −2.13.", "Static permittivity, with the ions free and the cell held: 28.9 along a, 18.6 along b and 14.2 along c, with a mean of 20.6. Of the 15.9 that the ions add to the mean, 2.24 comes from the vibration at 55 cm⁻¹ (kinetic energy 88% Bi), 1.90 from that at 94 cm⁻¹ (45% Bi, 33% O and 18% Zn) and 1.45 from that at 118 cm⁻¹ (51% O and 41% Bi). The polar vibrations' mean frequency, weighted by what each adds and taken over inverse squares, is 100 cm⁻¹.", "Optical vibrations at Γ, without the longitudinal shift, run from 45 to 1341 cm⁻¹, and number 141. The lowest one's kinetic energy is 46% Bi and 44% O, and the highest one's 75% B and 25% O. With the field that a long polar wave brings, the highest frequency in any direction is 1387 cm⁻¹."]}, "run_times": {"this_calculation": ["Our DFT code, PBE+D3 DFPT Γ-point phonons, permittivity and Born charges with their ground state (48 atoms, 24 k-points, 96-point k-mesh for the field's response in a reduced basis): 25 min on 16 vCPUs (AMD EPYC)."]}}